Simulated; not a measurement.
{"formula": "Cs2RbBiF6", "space_group": "Fm-3m", "property": "lattice thermal conductivity", "of": {"temperature_K": 300}, "method": {"name": "harmonic phonons by finite displacements in r²SCAN", "program": "Our DFT code for the forces and phonopy 4.13 for the interpolation, with our own scripts for the force constants and sums", "known_error": "In our tests of r²SCAN, 11 of 136 crystals with a measured structure had an imaginary mode, and in 7 crystals whose lowest mode was at 20i to 73i cm⁻¹, VASP's lay within 9 cm⁻¹ of it."}, "notes": ["The vibrations are calculated without spin–orbit coupling, which can shift them with such heavy atoms.", "The remaining notes are on the crystal's structure and ground state.", "A real form can lie above another if it is made at high pressure or temperature. DFT can also misrank two forms, as r²SCAN puts rutile above anatase, and hcp Co above bcc.", "Without spin–orbit coupling, the gap in r²SCAN of a compound of Pb, Bi or Po can be far wider than the real one, as it is in PbTe and Bi₂Te₃.", "With spin–orbit coupling a gap in r²SCAN is usually too narrow, so it needn't be nearer the real one than the gap without."], "caution": "Some of these results are doubtful; see the notes after them.", "values": {"conductivity_W_per_m_K": null}, "structure": {"cell": {"a": 9.813}, "sites": [["Cs", "8c", 0.25, 0.25, 0.25], ["Rb", "4a", 0, 0, 0], ["Bi", "4b", 0.5, 0.5, 0.5], ["F", "24e", 0.2703, 0, 0]], "relaxed_in": "r²SCAN", "starting_structure": "a measured one from the Crystallography Open Database"}, "ground_state": {"method": "r²SCAN", "program": "our DFT code", "energy_above_hull_meV_per_atom": 19, "magnetic_order": "none"}, "notes_on_the_results": {"notes": ["No conductivity was calculated, since the Boltzmann equation needs every phonon to be real.", "There are imaginary modes at 8 of the 8 wavevectors that were calculated. The lowest calculated mode is 77i cm⁻¹ at Γ. It has 100% of its kinetic energy on F. F moves furthest. So the crystal would distort at 0 K, unless zero-point motion prevents it. Heat can make such a structure stable, which harmonic phonons can't show.", "The remaining notes are on the crystal's structure and ground state.", "The crystal lies 19 meV per atom above another structure of this formula, one from Alexandria in space group P2_1/c."]}, "run_times": {"this_property": ["Our DFT code, r²SCAN single point, 5 runs (10 atoms, 4×4×4 k-mesh): 7 to 22 s each on 4 vCPUs (AMD EPYC), summing to 91 s.", "Our DFT code, r²SCAN single point, 33 runs: from 10 s (20 atoms, 32 k-points) to 27 s (40 atoms, 16 k-points) on 16 vCPUs (AMD EPYC), summing to 10 min.", "Our DFT code, r²SCAN DFPT permittivity and Born charges with their ground state (10 atoms, 4×4×4 k-mesh, further k-points of its own for the field's response): 22 s on 4 vCPUs (AMD EPYC).", "phonopy, phonon spectrum and thermal properties from given force constants (10 atoms): 3 s on 4 vCPUs (AMD EPYC).", "phonopy, phonon density of states from given force constants (10 atoms): 3 s on 4 vCPUs (AMD EPYC).", "Together these used 2.9 vCPU-hours."]}}